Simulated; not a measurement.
{"film": "amorphous In–Ga–Zn oxide (In:Ga:Zn = 10:1:1)", "defect": "an oxygen vacancy", "method": "Plane-wave PAW DFT in VASP 6.6.1, with the potentials In_d, Ga_d_GW, Zn, O and H, at 450 eV, in a periodic amorphous cell of about 72 metal atoms, made self-consistent at the one k-point (¼, ¼, ¼). Each run begins with a rough one in PBEsol, which in a charged cell gives a BRMIX warning, as it starts from neutral atoms. Every run is a single point at a structure that r²SCAN relaxed in our DFT code, in a cell that a learned potential had quenched. A defect's structure is a minimum from a search about one site. It needn't be the lowest there, nor its charge the stable one. The cell has one defect for about 100 O, and a uniform background cancels any charge. Its O are matched to the perfect film's by the least movement, which also names any vacant site, and a distance from the defect is from the nearest of that site and its H. The O K edge is the absorption of X-rays by one O's 1s electron, in the dipole approximation, as the mean of three polarisations. The cell is made self-consistent, without spin, with a whole 1s electron or half of one taken from that O and from the cell, in the meta-GGA r²SCAN or LAK. With that density held, the empty levels are found at four special k-points. A line's energy is its level, plus the cost in total energy of the whole hole in the same functional, plus one constant for each method, which puts crystalline ZnO's highest peak at 537.6 eV, the median of seven published spectra, which span 1.1 eV. Lines are Gaussians, 1 eV wide at half height, and there are no vibrations or excitations of a second electron. Everything is for 528 to 548 eV. The edge is where the cross-section first reaches 0.25 Mb, the mean energy is weighted by it, and a peak is a maximum that stands out by 3% of the highest. An initial-state shift is the depth of r²SCAN's 1s level with no hole, less the mean in the perfect cell. For that, the levels of the half of the atoms that lie furthest from the defect are aligned with the perfect cell's. The O is the hydroxyl's, or at a vacancy the one within 4 Å whose level the vacancy changes most, up or down. It's compared with the O at the same site of the perfect film. A film's spectrum would be the mean over all its O. In, Ga and Zn count as bonded to O within 2.65, 2.35 and 2.5 Å, and to H within 2.45, 2.2 and 2.25, and H to O within 1.3.", "film's_making": "The film is modelled by 7 cubic, periodic and stoichiometric cells of 177 atoms, with no surface and no hydrogen of their own. A learned potential cooled each from a melt, at 30 K/ps from 1,900 to 700 K, at no pressure. Most compositions were cooled more slowly, but those like this one then tend to crystallise. 1 more of this film's cells was dropped for beginning to crystallise. r²SCAN relaxed the cells to zero pressure, though a cube keeps a shear stress of about 1 GPa, and aged them: it put a vacancy (neutral, and +2) or a proton at each O, or a hydride beside each metal atom, relaxed, undid that and relaxed again, and kept any form that was over 0.04 eV lower with no O–O or metal–metal bond. A wider search can still find lower ones. A sputtered or ALD film isn't made so, and its structure may differ.", "known_errors": "At three sites in r²SCAN with a whole hole, a 3×3×3 mesh in place of the four k-points changed the cross-section by 1% on average, and moved the edge and peaks by at most 0.1 eV, though a faint peak can come or go. No larger cell was tried, and no second code has repeated a spectrum.", "lab_check": "Six measured peaks of crystalline β-Ga₂O₃, In₂O₃ and Mg(OH)₂ were compared with our nearest ones. On the scale that we had fixed beforehand, from the highest peaks of ZnO and MgO, r²SCAN's with a whole hole were 1.0 eV off on average, or 30% of the peaks' spacing, which misses our bar of 15%. That matched different peaks of MgO, so after seeing the spectra we set the scale here on ZnO alone. On it the miss is 0.5 eV (15%) with a whole hole in either functional, which is no fresh test. Half a hole does as well on the oxides, but gives no separate first peak in the hydroxide. The heights weren't checked, and we found no measured spectrum of a film like these or of a defect.", "series": "O K edges: oxygen vacancies in amorphous In–Ga–Zn oxide (In:Ga:Zn = 10:1:1)", "cell": {"name": "cell 7, site 116", "atoms_with_no_defect": "In60 Ga6 Zn6 O105", "side_Å": 13.43, "film's_density_g/cm³": 6.57}, "charge": "0", "metals_about_the_vacant_site_in_the_perfect_film": "In3Ga", "atoms_within_4_Å_of_the_defect_or_described_below,_by_their_numbers_in_this_cell,_xyz_in_Å": "the vacant site: 0.00 0.00 0.00; Ga 62: -0.19 1.31 0.70; In 32: -1.98 -0.33 -0.84; In 16: 1.11 -0.19 -1.87; O 87: 1.42 -1.96 -0.78; O 81: 1.54 1.87 1.40; In 51: 0.27 -2.70 0.76; O 156: -1.65 -2.29 -0.13; O 168: -0.96 -0.46 -2.67; O 74: -0.85 1.21 2.47; O 104: -0.62 3.09 0.21; O 96: -3.02 1.40 -0.40; O 139: -0.98 -1.89 2.60; O 160: 0.80 1.68 -2.84; O 77: 3.14 0.58 -1.60; In 22: 3.25 1.59 0.25; Zn 71: -2.63 -2.28 1.58", "about_this_form": ["This form is a minimum in r²SCAN, but not in HSE06. Relaxing it in HSE06 in our DFT code led to another structure, with a move of 0.5 Å. All values here, HSE06's included, are at r²SCAN's structure.", "In r²SCAN this form's highest filled level lies 0.3 to 0.7 eV under the conduction edge. ", "The film doesn't go back once this defect is undone, so its changes include a lasting rearrangement."], "O": "atom 87", "is": "the most changed O within 4 Å", "neighbours_(and_how_many_O_each_metal_has)": "In at 2.06 Å (5 O), In at 2.10 Å (5 O), In at 2.17 Å (5 O)", "from_the_defect_Å": 2.54, "in_the_perfect_film": "In at 2.05 Å (5 O), In at 2.11 Å (5 O), In at 2.12 Å (6 O)", "moved_from_there_Å": 0.19, "initial-state_shift_in_r²SCAN_eV": 0.13, "of_which_the_change_from_the_perfect_film_eV": 0.3, "absorption_in_the_perfect_film": {"cross-section_in_Mb_at_every_0.5_eV_from_528_eV": {"r²SCAN, whole hole": "0.00 0.00 0.00 0.01 0.06 0.18 0.32 0.43 0.56 0.64 0.70 0.83 0.88 0.74 0.62 0.53 0.48 0.52 0.61 0.63 0.63 0.64 0.67 0.66 0.64 0.59 0.48 0.39 0.37 0.38 0.41 0.44 0.41 0.37 0.35 0.32 0.30 0.30 0.30 0.30 0.32", "r²SCAN, half a hole": "0.00 0.00 0.00 0.03 0.09 0.21 0.35 0.48 0.58 0.62 0.71 0.89 0.98 0.93 0.75 0.58 0.55 0.65 0.71 0.71 0.70 0.73 0.78 0.85 0.86 0.74 0.59 0.51 0.48 0.49 0.53 0.52 0.47 0.43 0.39 0.36 0.34 0.34 0.33 0.34 0.36", "LAK, whole hole": "0.00 0.00 0.00 0.02 0.09 0.21 0.32 0.41 0.54 0.61 0.67 0.83 0.89 0.74 0.62 0.53 0.48 0.53 0.60 0.60 0.57 0.59 0.62 0.62 0.62 0.58 0.47 0.38 0.37 0.38 0.42 0.44 0.41 0.37 0.34 0.32 0.30 0.30 0.31 0.31 0.31"}, "peaks_in_eV_(and_Mb)": {"r²SCAN, whole hole": "533.8 (0.89), 539.1 (0.67), 543.5 (0.44)", "r²SCAN, half a hole": "534.0 (0.99), 539.8 (0.87), 543.1 (0.53)", "LAK, whole hole": "533.8 (0.90), 537.2 (0.61), 539.3 (0.62), 543.4 (0.44)"}, "edge_eV": {"r²SCAN, whole hole": 530.75, "r²SCAN, half a hole": 530.64, "LAK, whole hole": 530.67}, "mean_energy_eV": {"r²SCAN, whole hole": 538.23, "r²SCAN, half a hole": 538.35, "LAK, whole hole": 538.22}}, "absorption_with_the_defect": {"cross-section_in_Mb_at_every_0.5_eV_from_528_eV": {"r²SCAN, whole hole": "0.00 0.00 0.00 0.00 0.02 0.15 0.42 0.66 0.80 0.79 0.71 0.60 0.60 0.63 0.65 0.70 0.69 0.63 0.55 0.49 0.46 0.53 0.60 0.62 0.61 0.58 0.50 0.42 0.38 0.36 0.35 0.37 0.37 0.35 0.33 0.30 0.28 0.27 0.28 0.30 0.32", "r²SCAN, half a hole": "0.00 0.00 0.00 0.01 0.07 0.21 0.47 0.75 0.86 0.81 0.76 0.74 0.74 0.77 0.79 0.78 0.78 0.73 0.65 0.58 0.61 0.67 0.72 0.76 0.78 0.72 0.61 0.53 0.47 0.44 0.45 0.45 0.43 0.40 0.37 0.33 0.30 0.30 0.31 0.34 0.36", "LAK, whole hole": "0.00 0.00 0.00 0.00 0.05 0.22 0.46 0.63 0.76 0.75 0.66 0.59 0.63 0.66 0.64 0.67 0.68 0.62 0.54 0.47 0.45 0.50 0.55 0.59 0.60 0.57 0.48 0.40 0.38 0.36 0.35 0.37 0.37 0.35 0.33 0.30 0.28 0.27 0.28 0.31 0.32"}, "peaks_in_eV_(and_Mb)": {"r²SCAN, whole hole": "532.2 (0.81), 535.7 (0.71), 539.5 (0.62)", "r²SCAN, half a hole": "532.0 (0.86), 535.0 (0.79), 539.9 (0.78)", "LAK, whole hole": "532.2 (0.77), 535.8 (0.68), 539.9 (0.60), 543.7 (0.37)"}, "edge_eV": {"r²SCAN, whole hole": 530.7, "r²SCAN, half a hole": 530.6, "LAK, whole hole": 530.57}, "mean_energy_eV": {"r²SCAN, whole hole": 537.99, "r²SCAN, half a hole": 538.01, "LAK, whole hole": 537.96}}, "change_from_the_perfect_film_eV": {"edge": {"r²SCAN, whole hole": -0.05, "r²SCAN, half a hole": -0.05, "LAK, whole hole": -0.1}, "mean energy": {"r²SCAN, whole hole": -0.24, "r²SCAN, half a hole": -0.34, "LAK, whole hole": -0.26}}, "run_times": ["r²SCAN ground state, with core levels and field gradients, in VASP, 2 runs (176 to 177 atoms): 795 to 959 s each on 16 vCPUs (AMD EPYC).", "r²SCAN single point with a core hole, and its absorption at that density, in VASP, 2 runs (176 to 177 atoms): 1,543 to 3,029 s each on 16 vCPUs (AMD EPYC).", "r²SCAN single point with half a core hole, and its absorption at that density, in VASP, 2 runs (176 to 177 atoms): 1,634 to 3,588 s each on 16 vCPUs (AMD EPYC).", "LAK single point with a core hole, and its absorption at that density, in VASP, 2 runs (176 to 177 atoms): 2,400 to 2,510 s each on 16 vCPUs (AMD EPYC, Intel Xeon).", "LAK ground state, with core levels and field gradients, in VASP, 2 runs (176 to 177 atoms): 719 to 999 s each on 16 vCPUs (AMD EPYC)."]}